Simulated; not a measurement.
{"formula": "LaCu2Sn", "space_group": "P6_3/mmc", "property": "orbital make-up of the electronic states", "method": {"name": "r²SCAN, with Löwdin's projections of the states", "program": "our DFT code", "known_error": "In our tests on 61 crystals, our DFT code and VASP agreed within 0.05 eV on a centre and 1 point on a share nine times in ten, but another choice of orbitals often changes a share by 10 to 60% of itself, and typically moves a centre by 0.1 eV, or by 0.3 for an early metal's d and 0.7 for a metal's p."}, "notes": ["Our DFT code projects the states on free atoms' orbitals, made orthogonal by Löwdin's method, and our own script averages over energy, so counts and shares are approximate.", "A shell's centre is the mean energy of the middle 80% of its filled states, over all its element's atoms, and its marks are the means around their 10% and 90% points. Its count includes its share of the bonds, so a formally empty shell has one too.", "Energies are from the Fermi level, and states are counted down to −12 eV, or −17 for La 5d, Sn 5s and Sn 5p. A shell may have gaps between its marks, so its centre is a mean and needn't be a level. Weight in a distant band can pull a mark far out, and the centre too.", "Densities of states are of both spins, and are converged to about 5%, except beside narrow peaks and in dips. Those at the Fermi level are averaged over about 0.1 eV, so beside a steep edge they take in its tail.", "The rest of the states lies in shells that aren't named, such as most elements' outer s, or in no orbital, as between the atoms. Most metals' empty p shells aren't projected on, so their neighbours' counts and shares take in part of that weight.", "The d shell of La is wide enough to take in part of the neighbours' states, so its weight in the filled states and at the Fermi level can be too high.", "The f shell of La is empty in the free atom, so its count is mixed in from other states, and its weight in the filled states and at the Fermi level depends much on the projection.", "These states are calculated without spin–orbit coupling, which would split Sn 5p."], "values": {"filled_shells": {"La 5d": {"electrons_per_atom": 2.4, "centre_eV": -2.03, "lower_mark_eV": -5.9, "upper_mark_eV": -0.1}, "La 4f": {"electrons_per_atom": 0.2, "centre_eV": -1.69, "lower_mark_eV": -3.9, "upper_mark_eV": -0.2}, "Cu 3d": {"electrons_per_atom": 9.7, "centre_eV": -2.94, "lower_mark_eV": -3.6, "upper_mark_eV": -2.3}, "Sn 5s": {"electrons_per_atom": 1.4, "centre_eV": -7.64, "lower_mark_eV": -8.7, "upper_mark_eV": -3.2}, "Sn 5p": {"electrons_per_atom": 3.3, "centre_eV": -2.49, "lower_mark_eV": -5.1, "upper_mark_eV": -0.4}}, "states_at_the_fermi_level_per_eV_per_atom": 0.86, "mean_states_per_eV_per_atom_in_ranges_from_the_fermi_level": {"−1.5 to 0 eV": 0.62, "−0.3 to 0 eV": 0.77, "0 to 0.3 eV": 0.48, "0 to 1.5 eV": 0.26}, "shares_at_the_fermi_level_percent": {"La 5d": 48, "Sn 5p": 21, "Cu 3d": 10, "La 4f": 3, "Sn 5s": 1, "the rest": 17}, "states_at_the_fermi_level_per_eV_per_atom_of_its_element": {"La 5d": 1.66, "La 4f": 0.11, "Cu 3d": 0.17, "Sn 5s": 0.023, "Sn 5p": 0.73}}, "structure": {"cell": {"a": 4.494, "c": 9.525}, "sites": [["La", "2c", "1/3", "2/3", 0.25], ["Cu", "4f", "1/3", "2/3", 0.5823], ["Sn", "2a", 0, 0, 0]], "relaxed_in": "r²SCAN", "starting_structure": "a calculated one from the Alexandria database"}, "ground_state": {"method": "r²SCAN", "program": "our DFT code", "energy_above_hull_meV_per_atom": 107, "magnetic_order": "none"}, "notes_on_the_results": {"notes": ["Within 1.5 eV of the Fermi level the density of states, per eV and atom and averaged over about 0.1 eV, is highest (0.92) at −0.05 eV. It stays above half of that from −1.13 to +0.18 eV. Within 1.5 eV of the Fermi level it is lowest (0.11) at +0.90 eV."]}, "run_times": {"this_property": ["Our DFT code, r²SCAN single point with density of states (8 atoms, 324 k-points, 2,023-point k-mesh for the density of states): 63 s on 4 vCPUs (Intel Xeon)."]}}